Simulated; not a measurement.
{"material": "amorphous Al₇₆Ti₂₄ oxide", "nominal_atomic_percent": {"Al": 29.01, "O": 61.83, "Ti": 9.16}, "how_its_cells_were_made": "The learned potential PET-MAD-S 1.6 cooled 6 melts of about 99 atoms (starting temperature 3200 to 3300 K) at 70 to 74 K/ps, with its pressure corrected to DFT's, to 45% of their starting temperature, and then to 300 K in a few ps. VASP, in r²SCAN+rVV10 without spin, then relaxed each glass's atoms and volume at 0 K. Springs kept the hot anions from pairing. So fast a quench leaves more disorder than a real glass has, and the composition may really crystallise or unmix.", "cell": "Number 1 of 6. One cell's values scatter about the glass's.", "atoms_in_the_cell": {"Al": 28, "O": 60, "Ti": 9}, "structure": {"method": "A learned potential's quench, last relaxed in r²SCAN+rVV10 by our DFT code.", "cubic_cell_side_angstrom": 10.142, "positions_angstrom": {"Al": [[1.68, 7.1, 6.81], [9.83, 5.47, 10.0], [6.58, 8.42, 6.64], [0.99, 2.92, 0.14], [4.53, 6.37, 1.49], [3.77, 4.51, 9.54], [4.03, 0.02, 6.15], [3.09, 1.51, 4.0], [8.49, 3.03, 4.64], [7.76, 6.66, 1.82], [0.57, 0.75, 3.58], [0.66, 3.81, 3.48], [6.66, 4.36, 0.52], [8.94, 3.32, 1.77], [0.82, 6.72, 2.45], [2.11, 7.28, 9.8], [5.99, 1.27, 7.92], [8.43, 0.78, 10.1], [9.54, 8.59, 5.39], [7.78, 0.31, 4.46], [8.72, 1.94, 7.36], [2.97, 9.4, 1.76], [5.77, 8.21, 3.72], [5.85, 9.07, 0.8], [3.75, 3.44, 1.81], [3.03, 5.02, 4.05], [2.6, 8.16, 4.33], [1.14, 0.6, 6.76]], "O": [[4.11, 1.7, 5.52], [9.97, 9.46, 6.95], [3.49, 6.2, 0.03], [0.5, 3.9, 1.62], [2.71, 10.12, 7.39], [2.51, 8.89, 0.12], [4.99, 3.79, 0.47], [2.36, 3.0, 7.1], [5.42, 8.1, 9.48], [3.95, 5.09, 2.53], [4.49, 2.09, 2.74], [2.45, 3.24, 3.59], [3.42, 6.67, 4.67], [2.11, 0.6, 2.64], [4.39, 0.08, 0.95], [4.47, 1.58, 8.67], [5.4, 7.87, 5.41], [4.76, 8.02, 2.19], [7.61, 8.49, 8.11], [1.34, 5.49, 3.6], [6.77, 5.03, 9.02], [6.31, 6.52, 7.14], [6.91, 6.83, 3.48], [6.19, 5.95, 1.15], [8.8, 4.33, 3.37], [9.13, 6.85, 5.64], [7.64, 1.21, 8.54], [3.63, 9.57, 4.51], [7.75, 9.02, 5.49], [0.02, 3.6, 5.31], [0.54, 4.24, 9.06], [1.84, 1.35, 9.79], [9.42, 2.15, 0.41], [2.66, 3.56, 0.4], [0.26, 1.84, 7.61], [7.43, 4.54, 5.37], [9.54, 9.58, 9.83], [2.03, 8.06, 2.67], [9.79, 2.19, 3.23], [0.87, 6.53, 0.7], [6.06, 2.89, 7.12], [7.16, 2.94, 1.49], [8.88, 6.68, 9.11], [5.6, 9.97, 6.95], [8.31, 1.56, 5.73], [3.4, 7.33, 7.21], [1.08, 7.52, 8.39], [4.26, 4.75, 7.87], [6.94, 0.42, 0.85], [9.47, 9.74, 3.96], [7.25, 1.92, 3.71], [6.41, 9.82, 3.34], [8.64, 3.72, 7.52], [4.19, 4.53, 5.38], [7.4, 8.03, 0.79], [1.23, 8.1, 5.4], [9.26, 6.86, 2.8], [1.51, 1.0, 5.07], [8.43, 5.02, 0.9], [1.43, 5.41, 6.64]], "Ti": [[6.2, 1.47, 2.29], [0.7, 3.86, 7.06], [6.87, 7.04, 9.21], [7.03, 4.47, 7.24], [4.52, 6.33, 6.3], [9.46, 8.44, 8.53], [3.18, 0.41, 9.32], [4.06, 3.25, 6.69], [8.31, 5.93, 4.38]]}}, "density": {"method": "The volume that VASP's r²SCAN+rVV10 gave after the learned potential's quench.", "known_error": "It was 4% from the measured density (root mean square) in 45 oxide glasses and dense films.", "g_per_cm3": 3.42}, "thermal_conductivity": {"method": "Calculated by the harmonic theory of Allen and Feldman, in r²SCAN+rVV10 without spin, by our plane-wave PAW DFT code. That relaxed the cell's atoms again at its volume, to 0.003 eV/Å, and found its force constants by perturbation theory, at 500 eV and Γ. They were interpolated to 4×4×4 wavevectors, with the long-ranged forces of the Born charges. A mode's diffusivity sums its couplings to the others by the heat flux, and we gave that sum's delta function a Gaussian's standard deviation of 1.5 meV, which is four spacings of the lower half of the modes. The modes have Bose–Einstein statistics, and the structure is frozen at every temperature. Anharmonicity, the long free paths of sound waves, any electrons' heat and a film's interfaces are left out.", "known_error": "It usually reads low, and it failed its check on films. For about 55 bulk oxide glasses at room temperature, it gave a median 0.8 of the measured value, and 0.65 to 1.1 for eight in ten. About a quarter of those were measured as diffusivities, which we multiplied by our own heat capacities. For 19 oxide and nitride films the median was 0.8 too, but that range was 0.5 to 1.6, and it predicted the changes between one laboratory's films no better than assuming none. In–Zn and In–Ga–Zn oxides read 0.45 to 0.75, and no oxide of Hf or Zr could be checked. Other temperatures are nearly unchecked, and the cold values can be much lower still, as Si₃N₄'s was at 100 K.", "cautions": ["Some of these results are doubtful; see the notes after them."], "at_300_k_w_per_m_k": 1.48, "along_x_y_and_z_at_300_k_w_per_m_k": [1.54, 1.43, 1.46], "by_temperature_w_per_m_k": {"100 K": 0.596, "150 K": 0.919, "200 K": 1.16, "250 K": 1.34, "300 K": 1.48, "400 K": 1.64, "500 K": 1.74, "600 K": 1.8}, "notes_on_the_results": {"cautions": ["In this cell, some interpolated modes away from Γ are imaginary, and are left out.", "In this cell, halving or doubling the Gaussian changes the value at 100 K by 12%."]}}, "dielectric_response": {"method": "Perturbation theory in r²SCAN+rVV10 by our DFT code, on a shifted 2×2×2 mesh, with the ions' part from the harmonic modes at Γ. One soft mode can dominate that part in a cell.", "known_error": "These weren't themselves checked against measurements. In 356 oxide cells both constants were a median 2% above those of a method in VASP, whose static constant erred by about 25% against measured oxides. That one was 1.6 to 1.8 times too high for five of nine films with much La or Zr, and only 0.4 to 0.6 of the four highest measured constants, those of Nb₂O₅, SrTa₂O₆, LaLuO₃ and a bismuth borate.", "electronic_dielectric_constant": 3.47, "static_dielectric_constant": 12.8, "mean_born_charges_e": {"Al": 2.96, "O": -2.02, "Ti": 4.27}}, "run_times": ["r²SCAN+rVV10 relaxation, perturbation theory with a field and Allen–Feldman sums in our DFT code (97 atoms): 380 s on 16 vCPUs (AMD EPYC)."]}